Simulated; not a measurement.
{"formula": "Na3Mg2US6", "space_group": "C2/m", "property": "altermagnetism and spin splitting", "method": {"name": "r²SCAN", "program": "dft", "known_error": "Its classing of a given order agreed with a second analysis for all 137 antiferromagnets in our tests, so it is as sure as the calculated order and structure."}, "notes": ["These values belong to the calculated collinear order, which may well not be the real one, and another order would have others.", "The values leave out spin–orbit coupling.", "The remaining notes are on the crystal's structure and ground state.", "A partly filled 5f shell has several states in r²SCAN, and a calculation can end in one that is up to 0.1 eV per atom above the lowest, with another gap and another ranking of the magnetic orders.", "The moments on uranium are the spins alone, without the orbital moment, which opposes the spin and is usually as large or larger. The real moments on uranium, and their order, may be quite different, or they may vanish.", "r²SCAN puts the filled 5f levels of uranium too high and the empty ones too low, so the real gap may be much wider than r²SCAN's.", "With spin–orbit coupling a gap in r²SCAN is usually too narrow, so it needn't be nearer the real one than the gap without.", "r²SCAN can choose the wrong magnetic order, or give one to a crystal that really has none."], "caution": "The crystal's structure or ground state is in some doubt; see the notes after the results.", "structure": {"cell": {"a": 6.594, "b": 11.422, "c": 6.957, "beta": 108.4}, "sites": [["Na", "2a", 0, 0, 0], ["Na", "4g", 0, 0.3323, 0], ["Mg", "4h", 0, 0.1666, 0.5], ["U", "2d", 0, 0.5, 0.5], ["S", "4i", 0.2414, 0, 0.72], ["S", "8j", 0.2395, 0.3338, 0.7207]], "relaxed_in": "r²SCAN", "starting_structure": "a calculated one from the Alexandria database"}, "values": {"is_altermagnet": false, "largest_spin_moment_within_a_sphere_μB": 1.2}, "ground_state": {"method": "r²SCAN", "program": "dft", "energy_above_hull_meV_per_atom": 0, "magnetic_order": "antiferromagnetic", "kind_of_order_is_decided_in_this_method": false}, "notes_on_the_results": {"notes": ["In the calculated order, spins are parallel out to 6.59 Å, and opposed in all of the U–U pairs at 6.96 Å and in all at 7.93 Å. The real crystal's pattern can be another.", "It isn't an altermagnet, since a translation takes one spin's atoms to the other's, which makes the two spins' bands the same at every k-point. None of the orders that were searched is one.", "The remaining notes are on the crystal's structure and ground state.", "The magnetic order is undecided, since the lowest states are too close to rank with confidence.", "The gap depends on the order: in r²SCAN and on the same k-points, another state, with a net moment of 1.0 μB per formula unit, has a gap that is 0.07 eV narrower."]}}